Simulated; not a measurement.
{"formula": "BaSn2O3", "space_group": "C2/m", "property": "band gap", "method": {"name": "HSE06, without phonons or spin–orbit coupling, but for the values that name the coupling", "program": "dft", "known_error": "In our tests on 31 oxides and halides of Zn, Cd, Ga, In, Ge, Sn or Sb, HSE06's gap was nearly always narrower than the measured one, by 0.55 eV on average."}, "notes": ["HSE06's band edges were sought on its k-mesh, at points where the ground state's bands lie at or near their edges, and where its own levels pointed to a narrower gap. So a place that symmetry doesn't fix is usually taken from those bands, and is only rough.", "The change that spin–orbit coupling makes to the gap is from HSE06 made self-consistent with it.", "Coordinates of k are in the reciprocal axes of the conventional cell."], "caution": "The crystal's structure or ground state is in some doubt; see the notes after the results.", "structure": {"cell": {"a": 10.426, "b": 5.824, "c": 7.889, "beta": 101.26}, "sites": [["Ba", "4i", 0.1813, 0, 0.1084], ["Sn", "4i", 0.1266, 0, 0.6527], ["Sn", "4i", 0.4455, 0, 0.6823], ["O", "4i", 0.3026, 0, 0.8373], ["O", "8j", 0.0616, 0.2419, 0.8102]], "relaxed_in": "r²SCAN+rVV10", "starting_structure": "a calculated one from the Open Quantum Materials Database"}, "values": {"band_gap_eV": 0.67, "gap_type": "indirect, but nearly direct", "valence_top_at": "zone-boundary point k = (1, 0, −0.5)", "conduction_bottom_at": "near k = (0.67, 0, −0.33)", "least_direct_gap_eV": 0.69, "least_direct_gap_at": "zone-boundary point k = (1, 0, −0.5)", "band_gap_with_spin_orbit_eV": 0.67, "least_direct_gap_with_spin_orbit_eV": 0.69}, "ground_state": {"method": "r²SCAN+rVV10", "program": "dft", "energy_above_hull_meV_per_atom": 145, "band_gap_eV": 0.36, "band_gap_with_spin_orbit_eV": 0.36, "magnetic_order": "none"}, "notes_on_the_results": {"notes": ["At their nearest, the two edges' k-points lie 0.22 Å⁻¹ apart.", "The remaining notes are on the crystal's structure and ground state.", "The crystal's relaxation began in space group C2 with 12 atoms in the primitive cell, and ended within 0.03 Å of the higher symmetry of space group C2/m.", "Another structure of this formula, one from OQMD in space group C2/c, lies 33 meV per atom below the crystal."]}, "run_times": {"this_property": ["HSE06 single point with band energies, 2 runs (12 atoms): 11 s (18 k-points, bands at 2 k-points) and 26 s (75 k-points, bands at 4 k-points) on 16 vCPUs (AMD EPYC).", "HSE06+SOC single point with band energies (12 atoms, 18 k-points, bands at 2 k-points): 80 s on 16 vCPUs (AMD EPYC).", "Together these used 31 vCPU-minutes."]}}